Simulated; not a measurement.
{"formula": "Cu2InAlSe4", "space_group": "I-42m", "property": "point defect", "of": {"defect": "Nd on In's site"}, "method": {"name": "r²SCAN supercell at one k-point, searched from several starting structures in PBEsol, corrected for its size, and set against HSE06's band edges, with the 4f electrons of Nd held in the core, as many as Nd³⁺ has", "program": "VASP 6.6.1, with our DFT code for the band edges and the permittivity, and pydefect 0.10.1 for the correction", "known_error": "This sort of defect wasn't checked systematically, but donors' levels deeper than 0.1 eV were 0.4 eV from measured ones on average, and anion vacancies' 0.6 eV; any level at which the 4f shell of Nd gains or loses an electron is missing, and so is any charge that needs one; formation energies were 0.5 eV off for Schottky and Frenkel pairs, nearly all in halides, and a like calculation of neutral oxygen vacancies was 0.8 eV off."}, "notes": ["Charges from +2 to −2 were calculated, in a supercell of 48 atoms whose images lie 10.6 Å apart. There, at one mean-value k-point, away from Γ, VASP relaxed 17 defect structures with PBEsol, and then, with r²SCAN, the best at each charge that the defect held. A relaxation stops, often at its first step in the second functional, once it is predicted to gain under 4 meV more in the first or 8 meV in the second, and that gain is counted. One that runs out of steps may have up to 50 meV left. The size correction (after Kumagai and Oba) uses a static permittivity of 9.9 to 10.8 by axis, from our DFT code's perturbation theory with r²SCAN. That functional gives this crystal a direct gap of only 0.43 eV, so the permittivity is a rough one, from a coarse k-mesh that avoids the points of high symmetry.", "The 4f electrons of Nd are held in the core, so any band edge, level or trapping that they would bring is left out.", "An electron that might trap itself beside it wasn't sought. Only the nearest neighbours are listed, so longer bonds may be left out.", "The remaining notes are on the crystal's structure and ground state.", "r²SCAN puts Cu's and Ag's filled d levels too high, so such a compound's gap is typically 0.6 to 1.1 eV too narrow, and can close."], "caution": "Some of these results are doubtful; see the notes after them.", "structure": {"cell": {"a": 5.694, "c": 11.354}, "sites": [["Cu", "4d", 0, 0.5, 0.25], ["In", "2a", 0, 0, 0], ["Al", "2b", 0, 0, 0.5], ["Se", "8i", 0.2341, 0.2341, 0.3673]], "relaxed_in": "r²SCAN", "starting_structure": "a calculated one from the Alexandria database"}, "values": {"host_band_gap_eV": 1.18, "stable_charges": [0], "transition_levels": [], "formation_energy_with_fermi_level_at_valence_band_top_eV": {"0": 1.04}, "formation_energy_with_fermi_level_in_mid_gap_eV": 1.04, "growth_for_these_energies": {"favours_the_defect": "most", "chemical_potentials_from_elements_at_0_K_eV": {"Nd": -4.68, "In": -1.1}, "in_equilibrium_with": ["the phases into which the crystal would decompose, in its place", "solid CuInSe₂ from the Materials Project", "solid NdCuSe₂ from the Materials Project"]}}, "ground_state": {"method": "r²SCAN", "program": "our DFT code", "energy_above_hull_meV_per_atom": 5, "magnetic_order": "none"}, "notes_on_the_results": {"notes": ["Aligned by the mean electrostatic potential, HSE06's valence-band top lies 0.65 eV below r²SCAN's, and its conduction-band bottom 0.10 eV above r²SCAN's, whose gap is 0.44 eV with the supercell's settings. Unless it is said below, a deep level stays put while those edges move, so its depth changes by that edge's shift.", "The defect is neutral at every Fermi level, with no level in the gap.", "At a charge of 0, it has 4 Se at 2.81 Å, where In had 4 Se at 2.62 Å.", "These energies put the crystal 5 meV per atom above its competing phases of other formulas, which is within the functional's error, so it is taken as level with them, which narrows the chemical potentials' range or fixes them.", "With the Fermi level at the valence-band top, the formation energy is 4.82 eV at a charge of −2. By these runs that charge is never stable, and in a larger cell the defect may not keep it.", "Another form of this crystal is 1 meV per atom lower, so this one may be unstable to a distortion that this supercell can't hold."]}, "run_times": {"this_property": ["Our DFT code, r²SCAN single point (8 atoms, 75 k-points): 9 s on 4 vCPUs (Intel Xeon).", "Our DFT code, HSE06 single point with band energies (8 atoms, 75 k-points, bands at 1 k-point): 45 s on 16 vCPUs (Intel Xeon).", "Our DFT code, r²SCAN single point with band energies (8 atoms, 5×5×5 k-mesh, bands at 4 k-points): 9 s on 4 vCPUs (Intel Xeon).", "Our DFT code, r²SCAN DFPT permittivity and Born charges with their ground state (8 atoms, 75 k-points): 17 min on 4 vCPUs (Intel Xeon).", "Our DFT code, r²SCAN DFPT Γ-point phonons with their ground state (8 atoms, 75 k-points): 16 min on 16 vCPUs (Intel Xeon).", "pydefect, finite-size charge corrections, 14 runs: 2 to 5 s each on 4 vCPUs, summing to 40 s.", "Its runs, timed or not, include those on the perfect crystal, and any on an element, but not those behind its hull of competing phases."]}}